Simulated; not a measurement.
{"material": "amorphous SiO₂/largely crystalline HfO₂ with an oxide layer of 75% Sr and 25% B", "family": "dipole layers between amorphous silica and largely crystalline hafnia", "design": {"dopant": "B", "codopant": "Sr", "share": 75}, "added_cations_1e14_per_cm2": {"B": 1.81, "Sr": 5.44}, "method": "Learned potentials made this structure. NEP89 quenched the two films, and PET-MAD relaxed them, and then, with every mass set to 25 u, melted the middle of the stack at 5000 K, held it at 3200 K for 4.5 ps, cooled it to 1400 K in 9 ps and then to 100 K, and relaxed it. r²SCAN at 500 eV (PAW, Γ point, dipole correction) then relaxed it for up to 12 steps, towards 0.12 eV/Å. Atoms tagged 0 stayed where the potentials put them, and those tagged 2 moved as one body. The undoped stacks' and crystalline oxides' values were calculated beforehand in the DFT code, with the same PAW files. A threshold shift is the vacuum step of a blank, which is the same stack with a layer of HfO₂, less this stack's.", "check_against_measurements": "This method missed its check: for six elements, differences between mean shifts were 0.32 V off, where 0.25 was allowed and predicting no change gives 0.44. That supports a large change's direction, and not its size. The other quantities are unchecked. No measured shift was compared for B. Measured with Sr alone, in other stacks: the most negative of five caps of unknown dose (Kirsch et al., Applied Physics Letters, 2008), whose shifts were 0.25 to 0.6 V in size (Sivasubramani et al., VLSI Symposium 2007).", "limits": "There is no silicon channel, gate metal or fixed charge, and the layer was put at the interface by hand. The potentials have no explicit long-range electrostatics. PET-MAD's energies favour large dipoles more than r²SCAN's do, so it probably exaggerates differences between layers. The slab's free faces can set its gap. The melt's height is fixed by an assumed volume for each oxide, which the added thickness mostly repeats.", "note": "This is one small glass. Its step scatters from glass to glass by 0.6 to 1.2 V, depending on the layer, so only the mean of many is a prediction. A state's shares are as the DFT code divides it among the atoms, and another division would give other shares.", "zero_of_the_shifts": "The blank only adds HfO₂ to HfO₂, which should shift nothing, yet its vacuum step lies 0.26 ± 0.05 V from that of the stack with no layer, for an unknown cause. So the zero of these shifts is unsure by about that much, and those from the blank were mostly more negative than the measured ones.", "threshold_shift_of_all_cells_V": {"mean": -0.932, "standard_error": 0.089, "cells": 127, "mean_from_the_stack_with_no_layer": -0.661}, "r2SCAN": {"vacuum_step_hafnia_less_silica_eV": -1.543, "slab_gap_eV": 3.939, "highest_filled_state_shares": {"O": 0.94, "Si": 0.04, "Hf": 0.0, "Sr": 0.03, "B": 0.0}, "lowest_empty_state_shares": {"O": 0.4, "Si": 0.0, "Hf": 0.59, "Sr": 0.0, "B": 0.0}, "threshold_shift_V": -0.402, "largest_force_left_eV_per_angstrom": 0.113, "dopants": {"B": {"effective_coordination_number": 2.97, "oxygen_bond_angstrom": 1.38, "share_of_its_oxygens_on_Si": 0.17, "share_of_its_oxygens_on_Hf": 0.83}, "Sr": {"effective_coordination_number": 4.89, "oxygen_bond_angstrom": 2.5, "share_of_its_oxygens_on_Si": 0.4, "share_of_its_oxygens_on_Hf": 0.64}}, "Si_O_Si_bridges": 44, "oxygens_on_one_Si": 8, "O_O_bonds": 0}, "structure_from_the_learned_potentials": {"cell_angstrom": [10.5, 10.5, 29.0], "elements": "O O O O O Si Si O Si Si Si Si O O O O O O Si O O O Si O Si Si O Si Si O O O O O O Si O O O O Si O O O O Si Si Si O O O Si Si Si O O O O O O O Si O O O Si O O Si Si O O Hf Hf O Hf Hf O Hf O O O O O Hf O O O O Hf O O Hf Hf Hf Hf Hf O Hf O O Hf Hf O O O O O O O O Hf O O Hf O Hf O O O O O Hf O O Hf O O O O O Hf O O O O Hf O Hf O O O Hf O O Sr O O Sr Sr Sr B O B O Sr O O O Sr O", "tags": "11100010101011010011110001001100010111001110101101010011110111000111000021212112221112111112212111112221211122222222222121111112212221112112122211111111111111111", "positions_angstrom": [[6.951, 0.632, 9.098], [1.053, 7.948, 9.462], [8.72, 6.426, 13.25], [3.056, 2.138, 5.275], [9.836, 2.84, 7.567], [6.588, 8.017, 8.524], [8.771, 5.774, 11.799], [6.633, 6.939, 7.32], [2.635, 8.238, 9.247], [5.746, 5.693, 6.832], [3.966, 3.966, 11.648], [9.728, 3.36, 6.013], [8.84, 10.032, 10.551], [8.924, 0.941, 16.073], [7.892, 8.933, 8.37], [2.276, 0.593, 11.078], [4.562, 0.267, 6.442], [6.863, 2.815, 7.507], [5.863, 6.248, 11.142], [0.977, 2.612, 12.235], [7.075, 1.167, 11.568], [6.278, 7.28, 9.925], [1.737, 2.535, 6.108], [1.404, 1.349, 7.184], [3.181, 6.99, 6.688], [0.479, 6.483, 9.884], [0.522, 5.616, 8.516], [4.098, 9.515, 7.308], [8.234, 0.03, 11.968], [3.427, 9.732, 12.926], [2.936, 9.624, 8.46], [5.341, 8.984, 8.198], [10.031, 4.957, 6.138], [0.776, 5.039, 13.507], [1.696, 6.51, 6.286], [1.692, 2.089, 10.86], [3.272, 8.546, 10.7], [1.946, 7.352, 13.285], [3.284, 7.019, 8.322], [5.412, 4.876, 8.193], [3.47, 10.038, 11.339], [0.615, 1.894, 9.644], [4.78, 5.066, 10.754], [1.871, 3.975, 6.877], [2.885, 3.184, 10.652], [6.883, 3.196, 5.913], [1.896, 5.867, 12.62], [10.499, 3.663, 13.0], [3.531, 8.483, 6.186], [9.693, 2.922, 14.16], [0.426, 2.668, 5.152], [2.452, 8.834, 13.88], [5.512, 3.273, 8.308], [0.095, 1.511, 8.14], [9.514, 6.564, 10.57], [7.266, 5.336, 11.328], [1.468, 5.913, 11.053], [9.44, 4.25, 11.886], [6.562, 4.777, 5.783], [4.825, 0.199, 10.754], [9.35, 0.784, 12.801], [8.329, 10.29, 9.037], [9.449, 0.382, 8.042], [4.343, 6.039, 6.107], [8.344, 2.953, 5.305], [6.028, 1.155, 10.308], [5.591, 2.642, 9.813], [5.496, 6.91, 12.512], [0.892, 5.282, 6.978], [4.426, 1.811, 6.066], [4.299, 2.592, 7.489], [5.72, 2.302, 5.217], [7.418, 1.86, 23.418], [9.003, 5.778, 18.509], [2.165, 0.716, 23.837], [0.223, 8.261, 19.609], [3.917, 1.866, 23.417], [3.507, 1.298, 19.06], [7.36, 8.372, 19.641], [2.162, 5.97, 23.845], [0.414, 3.12, 21.838], [9.165, 8.409, 23.786], [5.708, 4.37, 20.219], [8.802, 1.856, 18.915], [4.196, 3.041, 19.677], [5.669, 0.716, 23.84], [4.112, 4.166, 17.985], [2.3, 4.053, 20.078], [9.509, 5.505, 16.643], [7.559, 3.168, 19.72], [7.198, 9.866, 18.187], [0.412, 5.645, 22.03], [3.912, 7.12, 23.415], [9.123, 0.111, 17.874], [9.165, 9.777, 22.308], [5.022, 8.77, 16.106], [5.606, 5.806, 18.311], [5.964, 2.007, 19.21], [10.221, 0.615, 14.592], [10.132, 8.852, 17.81], [9.162, 5.968, 23.848], [0.414, 1.862, 23.418], [5.666, 9.781, 22.312], [1.372, 3.254, 17.481], [5.664, 5.972, 23.844], [2.084, 9.125, 20.101], [3.366, 8.493, 15.152], [0.565, 0.998, 17.656], [7.417, 0.394, 22.02], [5.664, 3.158, 23.792], [9.166, 3.154, 23.8], [2.164, 9.783, 22.308], [2.161, 8.411, 23.781], [0.414, 8.371, 21.828], [7.415, 7.117, 23.417], [0.414, 0.398, 22.022], [9.164, 4.527, 22.325], [7.424, 3.117, 21.839], [5.661, 8.412, 23.787], [7.301, 4.447, 18.16], [3.915, 8.372, 21.828], [9.135, 4.406, 20.118], [2.117, 4.985, 18.371], [1.094, 9.595, 14.288], [9.038, 7.203, 20.014], [5.211, 0.322, 18.415], [3.438, 6.473, 18.814], [7.419, 8.366, 21.83], [3.914, 5.644, 22.032], [5.12, 0.368, 16.403], [3.918, 0.398, 22.024], [5.665, 4.532, 22.322], [2.166, 3.157, 23.792], [0.658, 6.313, 18.787], [5.54, 9.635, 20.194], [5.687, 7.117, 19.867], [0.413, 7.119, 23.414], [6.442, 3.716, 14.932], [3.897, 8.178, 19.752], [9.163, 0.711, 23.838], [9.245, 9.738, 20.112], [7.417, 5.644, 22.031], [2.162, 4.53, 22.321], [3.916, 3.12, 21.835], [4.796, 2.941, 12.558], [0.796, 1.946, 19.782], [7.413, 6.992, 18.119], [7.439, 9.453, 12.862], [6.454, 6.161, 14.484], [8.423, 3.34, 16.196], [4.416, 2.505, 15.032], [1.094, 1.998, 16.865], [4.273, 9.015, 17.996], [7.719, 9.137, 14.195], [5.236, 6.775, 16.594], [10.215, 7.202, 15.062], [8.979, 9.277, 14.672], [6.675, 8.644, 14.948], [3.183, 4.923, 12.762], [7.241, 3.205, 12.779], [1.269, 1.761, 15.532]]}, "structure_after_r2SCAN": {"cell_angstrom": [10.5, 10.5, 29.0], "elements": "O O O O O Si Si O Si Si Si Si O O O O O O Si O O O Si O Si Si O Si Si O O O O O O Si O O O O Si O O O O Si Si Si O O O Si Si Si O O O O O O O Si O O O Si O O Si Si O O Hf Hf O Hf Hf O Hf O O O O O Hf O O O O Hf O O Hf Hf Hf Hf Hf O Hf O O Hf Hf O O O O O O O O Hf O O Hf O Hf O O O O O Hf O O Hf O O O O O Hf O O O O Hf O Hf O O O Hf O O Sr O O Sr Sr Sr B O B O Sr O O O Sr O", "tags": "11100010101011010011110001001100010111001110101101010011110111000111000021212112221112111112212111112221211122222222222121111112212221112112122211111111111111111", "positions_angstrom": [[6.971, 0.65, 9.085], [1.041, 7.985, 9.405], [8.842, 6.607, 13.24], [3.056, 2.138, 5.275], [9.836, 2.84, 7.567], [6.588, 8.017, 8.524], [8.817, 5.902, 11.815], [6.633, 6.939, 7.32], [2.632, 8.243, 9.238], [5.746, 5.693, 6.832], [4.014, 4.016, 11.634], [9.728, 3.36, 6.013], [8.873, 10.055, 10.531], [9.136, 1.166, 16.017], [7.892, 8.933, 8.37], [2.323, 0.646, 11.078], [4.562, 0.267, 6.442], [6.863, 2.815, 7.507], [5.863, 6.325, 11.17], [1.024, 2.71, 12.179], [7.112, 1.212, 11.546], [6.309, 7.307, 9.934], [1.737, 2.535, 6.108], [1.404, 1.349, 7.184], [3.181, 6.99, 6.688], [0.482, 6.528, 9.856], [0.522, 5.616, 8.516], [4.098, 9.515, 7.308], [8.313, 0.118, 11.937], [3.551, 9.782, 12.892], [2.936, 9.624, 8.46], [5.341, 8.984, 8.198], [10.031, 4.957, 6.138], [0.842, 5.146, 13.474], [1.696, 6.51, 6.286], [1.745, 2.14, 10.824], [3.255, 8.571, 10.691], [2.046, 7.442, 13.295], [3.284, 7.019, 8.322], [5.412, 4.876, 8.193], [3.509, 10.068, 11.305], [0.65, 1.923, 9.628], [4.844, 5.107, 10.748], [1.871, 3.975, 6.877], [2.949, 3.226, 10.623], [6.883, 3.196, 5.913], [1.963, 5.969, 12.593], [10.577, 3.782, 12.949], [3.531, 8.483, 6.186], [9.795, 3.014, 14.105], [0.426, 2.668, 5.152], [2.566, 8.935, 13.868], [5.512, 3.273, 8.308], [0.095, 1.511, 8.14], [9.515, 6.634, 10.528], [7.281, 5.46, 11.456], [1.495, 6.017, 11.035], [9.479, 4.374, 11.88], [6.562, 4.777, 5.783], [4.862, 0.204, 10.701], [9.433, 0.918, 12.718], [8.333, 10.29, 9.028], [9.449, 0.382, 8.042], [4.343, 6.039, 6.107], [8.344, 2.953, 5.305], [6.06, 1.179, 10.297], [5.61, 2.662, 9.814], [5.426, 7.04, 12.492], [0.892, 5.282, 6.978], [4.426, 1.811, 6.066], [4.299, 2.592, 7.489], [5.72, 2.302, 5.217], [7.681, 2.137, 23.328], [9.265, 6.042, 18.452], [2.428, 0.994, 23.748], [0.498, 8.527, 19.512], [4.18, 2.144, 23.328], [3.768, 1.56, 18.968], [7.61, 8.631, 19.553], [2.425, 6.247, 23.756], [0.678, 3.397, 21.749], [9.428, 8.687, 23.697], [5.956, 4.641, 20.128], [9.046, 2.139, 18.815], [4.451, 3.296, 19.59], [5.933, 0.993, 23.751], [4.358, 4.419, 17.899], [2.55, 4.317, 19.981], [9.812, 5.696, 16.615], [7.806, 3.431, 19.639], [7.453, 10.133, 18.119], [0.675, 5.922, 21.941], [4.176, 7.397, 23.326], [9.378, 0.359, 17.82], [9.428, 10.055, 22.219], [5.158, 8.965, 16.043], [5.857, 6.061, 18.264], [6.219, 2.271, 19.115], [10.367, 0.819, 14.506], [10.397, 9.098, 17.71], [9.426, 6.245, 23.758], [0.677, 2.14, 23.329], [5.929, 10.058, 22.223], [1.664, 3.496, 17.35], [5.928, 6.249, 23.755], [2.347, 9.401, 20.019], [3.458, 8.626, 15.165], [0.803, 1.263, 17.562], [7.68, 0.672, 21.93], [5.927, 3.436, 23.703], [9.429, 3.432, 23.711], [2.427, 10.061, 22.219], [2.425, 8.688, 23.692], [0.677, 8.648, 21.739], [7.678, 7.394, 23.328], [0.677, 0.675, 21.933], [9.428, 4.804, 22.236], [7.687, 3.395, 21.75], [5.924, 8.69, 23.698], [7.55, 4.713, 18.087], [4.179, 8.649, 21.739], [9.391, 4.67, 20.037], [2.377, 5.24, 18.272], [1.222, 9.74, 14.233], [9.305, 7.492, 19.934], [5.472, 0.576, 18.324], [3.692, 6.714, 18.768], [7.683, 8.644, 21.741], [4.177, 5.922, 21.942], [5.321, 0.57, 16.308], [4.181, 0.675, 21.935], [5.928, 4.81, 22.233], [2.43, 3.435, 23.703], [0.928, 6.582, 18.726], [5.789, 9.91, 20.105], [5.946, 7.388, 19.796], [0.676, 7.396, 23.325], [6.598, 3.908, 14.897], [4.146, 8.427, 19.684], [9.427, 0.988, 23.749], [9.539, 10.034, 20.008], [7.68, 5.921, 21.942], [2.425, 4.808, 22.232], [4.18, 3.397, 21.746], [4.848, 3.012, 12.563], [1.044, 2.222, 19.681], [7.665, 7.25, 18.043], [7.56, 9.534, 12.85], [6.544, 6.323, 14.4], [8.618, 3.568, 16.151], [4.535, 2.718, 15.068], [1.332, 2.244, 16.747], [4.526, 9.261, 17.935], [7.865, 9.292, 14.188], [5.435, 6.991, 16.542], [10.347, 7.446, 15.036], [9.117, 9.504, 14.653], [6.847, 8.784, 14.951], [3.227, 4.996, 12.718], [7.314, 3.258, 12.759], [1.463, 1.987, 15.411]]}, "run_times": ["melt and quench of 2 cells with the learned potential PET-MAD, 64 runs (161 atoms): 2,542 to 6,473 s each on 4 vCPUs (AMD EPYC, Intel Xeon).", "r²SCAN relaxation, 127 runs (161 atoms): 115 to 875 s each on 16 vCPUs (AMD EPYC, Intel Xeon).", "HSE06 single point, 4 runs (161 atoms): 391 to 465 s each on 16 vCPUs (AMD EPYC)."]}